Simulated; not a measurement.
{"material": "amorphous SiO₂/largely crystalline HfO₂ with an oxide layer of 75% Lu and 25% W", "family": "dipole layers between amorphous silica and largely crystalline hafnia", "design": {"dopant": "W", "codopant": "Lu", "share": 75}, "added_cations_1e14_per_cm2": {"Lu": 5.44, "W": 1.81}, "method": "Learned potentials made this structure. NEP89 quenched the two films, and PET-MAD relaxed them, and then, with every mass set to 25 u, melted the middle of the stack at 5000 K, held it at 3200 K for 4.5 ps, cooled it to 1400 K in 9 ps and then to 100 K, and relaxed it. r²SCAN at 500 eV (PAW, Γ point, dipole correction) then relaxed it for up to 12 steps, towards 0.12 eV/Å. Atoms tagged 0 stayed where the potentials put them, and those tagged 2 moved as one body. The undoped stacks' and crystalline oxides' values were calculated beforehand in the DFT code, with the same PAW files. A threshold shift is the vacuum step of a blank, which is the same stack with a layer of HfO₂, less this stack's.", "check_against_measurements": "This method missed its check: for six elements, differences between mean shifts were 0.32 V off, where 0.25 was allowed and predicting no change gives 0.44. That supports a large change's direction, and not its size. The other quantities are unchecked. No measured shift was compared for Lu. No measured shift was compared for W.", "limits": "There is no silicon channel, gate metal or fixed charge, and the layer was put at the interface by hand. The potentials have no explicit long-range electrostatics. PET-MAD's energies favour large dipoles more than r²SCAN's do, so it probably exaggerates differences between layers. The slab's free faces can set its gap. The melt's height is fixed by an assumed volume for each oxide, which the added thickness mostly repeats.", "note": "This is one small glass. Its step scatters from glass to glass by 0.6 to 1.2 V, depending on the layer, so only the mean of many is a prediction. A state's shares are as the DFT code divides it among the atoms, and another division would give other shares.", "zero_of_the_shifts": "The blank only adds HfO₂ to HfO₂, which should shift nothing, yet its vacuum step lies 0.26 ± 0.05 V from that of the stack with no layer, for an unknown cause. So the zero of these shifts is unsure by about that much, and those from the blank were mostly more negative than the measured ones. This layer's mean shift is negative from the blank and positive from the stack with no layer, so the calculation doesn't show which way it moves a threshold.", "threshold_shift_of_all_cells_V": {"mean": -0.104, "standard_error": 0.07, "cells": 127, "mean_from_the_stack_with_no_layer": 0.164}, "r2SCAN": {"vacuum_step_hafnia_less_silica_eV": -2.579, "slab_gap_eV": 2.277, "highest_filled_state_shares": {"Si": 0.03, "O": 0.91, "Hf": 0.0, "W": 0.0, "Lu": 0.06}, "lowest_empty_state_shares": {"Si": 0.0, "O": 0.39, "Hf": 0.03, "W": 0.57, "Lu": 0.01}, "threshold_shift_V": 0.953, "largest_force_left_eV_per_angstrom": 0.093, "dopants": {"Lu": {"effective_coordination_number": 5.18, "oxygen_bond_angstrom": 2.212, "share_of_its_oxygens_on_Si": 0.37, "share_of_its_oxygens_on_Hf": 0.63}, "W": {"effective_coordination_number": 4.45, "oxygen_bond_angstrom": 1.838, "share_of_its_oxygens_on_Si": 0.22, "share_of_its_oxygens_on_Hf": 0.44}}, "Si_O_Si_bridges": 43, "oxygens_on_one_Si": 10, "O_O_bonds": 0}, "structure_from_the_learned_potentials": {"cell_angstrom": [10.5, 10.5, 30.0], "elements": "Si Si O O Si O O Si O Si Si Si O O O O Si Si O O O O Si O O O O O Si O Si O O O O O Si O Si O Si O O O O O O O O O Si O Si Si Si Si O Si O O O O O Si Si O O O O O O Si O O O O O O Hf O O O O O Hf O O Hf O Hf O O Hf O O O Hf Hf O Hf Hf O O Hf O O O O Hf Hf O Hf Hf Hf O O O O Hf O O O O O O O Hf O Hf Hf O O Hf O O O O Hf Hf Hf O Hf O O W O Lu O O O O Lu Lu O Lu O O Lu O O W O O O O Lu O", "tags": "10011110111001011101001010100101101010011100011111101000111000010011101011221221211222222111112112122221121222212121111222111111212221212121112211111111111111111111111", "positions_angstrom": [[8.454, 2.391, 14.659], [10.06, 7.42, 6.561], [2.42, 7.739, 7.699], [3.622, 8.158, 10.03], [0.853, 3.401, 15.546], [0.623, 3.476, 9.69], [6.08, 5.759, 10.249], [6.4, 3.985, 7.107], [5.622, 10.222, 10.935], [2.32, 1.514, 12.18], [8.082, 2.561, 11.731], [7.18, 6.887, 6.254], [9.618, 8.591, 7.612], [1.861, 0.81, 13.568], [2.889, 2.609, 8.623], [0.598, 9.314, 9.97], [0.464, 3.604, 11.29], [7.354, 4.836, 9.825], [6.654, 5.325, 6.164], [0.224, 5.129, 11.723], [2.307, 5.9, 5.903], [6.117, 7.909, 5.524], [4.881, 5.261, 11.284], [0.992, 3.598, 7.097], [4.058, 4.25, 10.299], [8.722, 7.001, 5.695], [9.716, 7.567, 11.258], [6.251, 1.048, 8.671], [8.091, 9.01, 7.977], [5.436, 4.632, 12.634], [3.432, 8.661, 8.549], [1.868, 0.766, 10.841], [3.561, 8.909, 18.739], [0.709, 1.144, 8.545], [7.259, 3.542, 10.791], [4.889, 4.062, 7.677], [9.371, 6.045, 11.563], [2.571, 5.163, 8.378], [4.986, 8.916, 6.149], [1.704, 7.863, 11.882], [1.486, 0.055, 9.454], [6.764, 0.084, 16.726], [0.806, 8.001, 5.657], [0.138, 6.085, 7.321], [6.625, 2.439, 6.526], [3.938, 1.402, 12.133], [7.689, 1.107, 11.141], [8.429, 5.863, 12.837], [9.685, 2.674, 11.699], [8.726, 5.578, 10.137], [3.271, 7.898, 11.573], [2.778, 10.134, 8.542], [0.339, 8.677, 11.47], [1.266, 2.675, 8.432], [3.678, 4.028, 8.743], [6.469, 0.862, 7.046], [3.976, 6.494, 11.854], [4.755, 0.001, 12.27], [7.706, 2.992, 13.314], [7.447, 4.266, 8.306], [7.717, 10.283, 6.99], [4.834, 8.659, 7.755], [3.55, 8.438, 5.462], [6.84, 0.276, 10.019], [1.484, 5.181, 7.152], [7.299, 7.582, 7.74], [1.748, 3.026, 12.101], [7.775, 9.558, 9.473], [5.403, 0.157, 13.742], [5.354, 0.035, 6.121], [3.834, 9.157, 12.454], [2.321, 7.546, 6.084], [0.75, 4.359, 16.92], [2.815, 4.582, 20.559], [3.749, 4.301, 24.487], [6.195, 7.796, 24.534], [7.542, 1.2, 20.949], [6.514, 6.044, 22.722], [7.631, 0.796, 23.002], [8.155, 7.89, 20.822], [3.794, 6.04, 22.526], [6.146, 7.424, 14.527], [6.954, 7.706, 17.108], [9.048, 9.543, 22.525], [7.632, 4.295, 23.008], [9.002, 7.796, 24.483], [3.748, 0.796, 24.477], [2.383, 7.793, 23.004], [6.19, 0.791, 24.527], [8.118, 1.332, 17.521], [1.462, 9.864, 15.931], [6.084, 9.389, 19.266], [5.094, 7.057, 16.108], [0.366, 7.116, 16.206], [8.996, 0.798, 24.479], [10.126, 4.21, 20.54], [9.571, 6.208, 20.415], [10.296, 6.043, 24.111], [10.368, 9.64, 12.639], [2.383, 4.295, 23.008], [5.048, 9.542, 24.106], [6.513, 2.546, 22.72], [1.268, 9.544, 22.724], [1.182, 0.706, 17.56], [5.773, 4.051, 20.6], [6.193, 4.291, 24.538], [8.402, 0.79, 14.439], [9.042, 2.549, 22.526], [5.045, 6.042, 24.114], [2.38, 0.796, 23.007], [3.793, 2.552, 22.528], [4.54, 5.565, 20.494], [7.634, 7.793, 23.008], [9.706, 9.595, 20.404], [1.264, 6.043, 22.717], [2.84, 7.741, 20.868], [0.875, 9.639, 18.912], [0.501, 6.2, 19.024], [9.51, 2.215, 20.289], [9.0, 4.301, 24.484], [3.796, 9.541, 22.522], [1.263, 2.544, 22.717], [0.006, 0.711, 21.14], [8.307, 2.981, 18.727], [5.972, 1.778, 18.438], [4.4, 0.658, 20.392], [4.418, 9.126, 20.539], [3.149, 6.813, 15.329], [10.295, 9.543, 24.113], [5.821, 2.032, 20.388], [0.945, 7.792, 24.534], [0.939, 0.796, 24.536], [5.045, 2.544, 24.113], [8.861, 8.686, 15.349], [0.943, 4.292, 24.534], [0.268, 7.902, 20.746], [3.752, 7.794, 24.476], [1.726, 7.858, 19.218], [10.294, 2.544, 24.111], [6.832, 7.5, 19.283], [0.675, 2.189, 18.938], [5.007, 10.425, 17.835], [6.519, 9.542, 22.714], [9.042, 6.046, 22.526], [8.8, 7.499, 16.684], [5.382, 6.088, 18.639], [3.199, 0.206, 15.192], [8.927, 0.386, 19.073], [9.884, 0.918, 16.645], [8.028, 5.8, 19.19], [7.718, 2.894, 16.023], [6.777, 9.602, 14.875], [1.3, 4.227, 19.094], [5.832, 5.213, 16.006], [7.143, 4.519, 17.631], [10.006, 2.985, 14.721], [1.638, 4.674, 14.784], [6.802, 5.302, 13.957], [2.566, 6.122, 17.762], [8.548, 5.754, 16.339], [1.749, 6.005, 16.135], [9.162, 8.116, 18.318], [5.493, 7.415, 20.835], [1.726, 2.129, 15.92], [3.311, 0.816, 17.303], [10.463, 10.485, 14.497], [4.725, 9.214, 16.127]]}, "structure_after_r2SCAN": {"cell_angstrom": [10.5, 10.5, 30.0], "elements": "Si Si O O Si O O Si O Si Si Si O O O O Si Si O O O O Si O O O O O Si O Si O O O O O Si O Si O Si O O O O O O O O O Si O Si Si Si Si O Si O O O O O Si Si O O O O O O Si O O O O O O Hf O O O O O Hf O O Hf O Hf O O Hf O O O Hf Hf O Hf Hf O O Hf O O O O Hf Hf O Hf Hf Hf O O O O Hf O O O O O O O Hf O Hf Hf O O Hf O O O O Hf Hf Hf O Hf O O W O Lu O O O O Lu Lu O Lu O O Lu O O W O O O O Lu O", "tags": "10011110111001011101001010100101101010011100011111101000111000010011101011221221211222222111112112122221121222212121111222111111212221212121112211111111111111111111111", "positions_angstrom": [[8.742, 2.122, 14.583], [10.06, 7.42, 6.561], [2.42, 7.739, 7.699], [3.663, 8.156, 10.026], [1.184, 3.048, 15.437], [0.676, 3.481, 9.699], [6.175, 5.709, 10.293], [6.4, 3.985, 7.107], [5.664, 10.139, 10.874], [2.435, 1.401, 12.161], [8.21, 2.468, 11.697], [7.18, 6.887, 6.254], [9.618, 8.591, 7.612], [1.996, 0.624, 13.508], [2.889, 2.609, 8.623], [0.618, 9.279, 9.897], [0.58, 3.522, 11.302], [7.434, 4.787, 9.836], [6.654, 5.325, 6.164], [0.343, 5.044, 11.754], [2.307, 5.9, 5.903], [6.117, 7.909, 5.524], [4.939, 5.217, 11.282], [0.992, 3.598, 7.097], [4.095, 4.244, 10.284], [8.722, 7.001, 5.695], [9.802, 7.468, 11.182], [6.251, 1.048, 8.671], [8.091, 9.01, 7.977], [5.474, 4.521, 12.605], [3.432, 8.661, 8.549], [1.97, 0.69, 10.815], [4.007, 8.492, 18.572], [0.709, 1.144, 8.545], [7.379, 3.503, 10.828], [4.889, 4.062, 7.677], [9.495, 5.944, 11.504], [2.571, 5.163, 8.378], [4.986, 8.916, 6.149], [1.76, 7.857, 11.854], [1.491, 0.044, 9.43], [7.163, -0.304, 16.61], [0.806, 8.001, 5.657], [0.138, 6.085, 7.321], [6.625, 2.439, 6.526], [4.063, 1.297, 12.187], [7.731, 1.051, 11.108], [8.539, 5.747, 12.756], [9.809, 2.561, 11.657], [8.849, 5.468, 10.087], [3.33, 7.856, 11.56], [2.778, 10.134, 8.542], [0.382, 8.618, 11.376], [1.266, 2.675, 8.432], [3.678, 4.028, 8.743], [6.469, 0.862, 7.046], [4.042, 6.457, 11.843], [4.887, -0.106, 12.251], [7.906, 2.815, 13.326], [7.447, 4.266, 8.306], [7.717, 10.283, 6.99], [4.834, 8.659, 7.755], [3.55, 8.438, 5.462], [6.866, 0.251, 9.985], [1.484, 5.181, 7.152], [7.299, 7.582, 7.74], [1.864, 2.916, 12.092], [7.811, 9.541, 9.472], [5.642, -0.04, 13.679], [5.354, 0.035, 6.121], [3.922, 9.085, 12.484], [2.321, 7.546, 6.084], [1.076, 4.012, 16.789], [3.31, 4.156, 20.397], [4.287, 3.86, 24.319], [6.732, 7.355, 24.367], [8.008, 0.733, 20.794], [7.052, 5.603, 22.555], [8.169, 0.355, 22.834], [8.65, 7.478, 20.667], [4.331, 5.6, 22.358], [6.423, 7.121, 14.44], [7.353, 7.31, 16.963], [9.586, 9.102, 22.358], [8.17, 3.854, 22.841], [9.54, 7.355, 24.315], [4.286, 0.356, 24.31], [2.921, 7.352, 22.836], [6.728, 0.35, 24.36], [8.495, 0.954, 17.411], [1.807, 9.527, 15.767], [6.517, 8.98, 19.074], [5.436, 6.742, 16.041], [0.729, 6.753, 16.086], [9.534, 0.357, 24.311], [10.614, 3.802, 20.374], [10.051, 5.788, 20.233], [10.834, 5.602, 23.944], [10.361, 9.602, 12.496], [2.921, 3.854, 22.841], [5.586, 9.101, 23.938], [7.051, 2.105, 22.552], [1.806, 9.103, 22.556], [1.559, 0.306, 17.413], [6.248, 3.646, 20.472], [6.731, 3.85, 24.37], [8.642, 0.535, 14.353], [9.58, 2.108, 22.358], [5.583, 5.601, 23.946], [2.918, 0.355, 22.839], [4.33, 2.111, 22.36], [5.028, 5.167, 20.337], [8.172, 7.352, 22.84], [10.18, 9.17, 20.213], [1.802, 5.602, 22.549], [3.346, 7.29, 20.702], [1.324, 9.21, 18.746], [0.971, 5.796, 18.856], [9.993, 1.797, 20.127], [9.538, 3.86, 24.316], [4.334, 9.1, 22.354], [1.801, 2.103, 22.549], [0.479, 0.272, 20.975], [8.664, 2.562, 18.68], [6.355, 1.396, 18.302], [4.877, 0.235, 20.256], [4.902, 8.696, 20.363], [3.492, 6.505, 15.171], [10.833, 9.102, 23.945], [6.303, 1.623, 20.257], [1.482, 7.351, 24.366], [1.477, 0.355, 24.368], [5.583, 2.103, 23.945], [9.189, 8.341, 15.179], [1.481, 3.851, 24.366], [0.764, 7.484, 20.59], [4.29, 7.354, 24.309], [2.189, 7.443, 19.07], [10.832, 2.104, 23.943], [7.325, 7.118, 19.118], [1.125, 1.797, 18.798], [5.388, 10.061, 17.687], [7.057, 9.102, 22.547], [9.58, 5.605, 22.358], [9.21, 7.12, 16.494], [5.85, 5.693, 18.507], [3.505, -0.059, 15.018], [9.404, -0.013, 18.902], [10.254, 0.596, 16.509], [8.486, 5.386, 19.047], [8.072, 2.567, 15.996], [7.064, 9.285, 14.715], [1.782, 3.822, 18.919], [6.139, 4.886, 15.92], [7.505, 4.152, 17.518], [10.315, 2.662, 14.622], [2.0, 4.291, 14.649], [6.987, 4.999, 13.862], [3.016, 5.668, 17.561], [8.89, 5.394, 16.142], [2.134, 5.641, 15.958], [9.548, 7.709, 18.162], [6.001, 7.012, 20.692], [2.09, 1.8, 15.84], [3.672, 0.435, 17.172], [10.707, 10.185, 14.427], [5.088, 8.901, 15.979]]}, "run_times": ["melt and quench of 2 cells with the learned potential PET-MAD, 64 runs (167 atoms): 3,317 to 6,830 s each on 4 vCPUs (AMD EPYC).", "r²SCAN relaxation, 128 runs (167 atoms): 148 to 882 s each on 16 vCPUs (AMD EPYC, Intel Xeon).", "HSE06 single point, 4 runs (167 atoms): 535 to 853 s each on 16 vCPUs (AMD EPYC, Intel Xeon)."]}